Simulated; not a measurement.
{"formula": "Ba3SeS2", "space_group": "C2/c", "property": "refractive index and optical absorption", "method": {"name": "r²SCAN+rVV10 by independent particles, moved to HSE06's gap, without excitons, local fields, phonons or spin–orbit coupling", "program": "dft", "known_error": "In our tests on 54 crystals with direct gaps over 1.2 eV, it missed the refractive index measured below the gap by 3% on average, while Abbe numbers were about a quarter too high, and absorption near the edge was often only half the measured."}, "notes": ["The onsets share the error of HSE06's gap. In our tests on 150 semiconductors to which it gave 1 to 4 eV, HSE06 missed the measured gap by 0.3 eV on average, and was up to about 1 eV too narrow in ionic ones.", "Coordinates of k are in the reciprocal axes of the conventional cell.", "The remaining notes are on the crystal's structure and ground state.", "The gap in r²SCAN+rVV10 is typically 20 to 30% too narrow, by our tests."], "caution": "Some of these results are doubtful; see the notes after them.", "structure": {"cell": {"a": 7.919, "b": 13.716, "c": 7.914, "beta": 109.45}, "sites": [["Ba", "4c", 0.25, 0.25, 0], ["Ba", "8f", 0.2422, 0.0861, 0.501], ["Se", "4e", 0, 0.582, 0.25], ["S", "4e", 0, 0.251, 0.25], ["S", "4e", 0, 0.9165, 0.25]], "relaxed_in": "r²SCAN+rVV10", "starting_structure": "a calculated one from the Alexandria database"}, "values": {"refractive_index_at_long_wavelengths": 2.13, "electronic_permittivity": 4.54, "refractive_index_at_589_nm": 2.24, "birefringence_at_long_wavelengths": 0.001, "birefringence_at_589_nm": 0.0, "abbe_number": 13, "onset_of_direct_absorption_at_1_per_μm_eV": 3.13, "onset_above_band_gap_eV": 0.17, "onset_of_direct_absorption_at_10_per_μm_eV": 3.44, "direct_absorption_at_589_nm_per_μm": 0, "efficiency_of_an_ideal_solar_cell_0.5_μm_thick_by_direct_absorption_percent": 3.0}, "ground_state": {"method": "r²SCAN+rVV10", "program": "dft", "energy_above_hull_meV_per_atom": 6, "magnetic_order": "none"}, "notes_on_the_results": {"notes": ["Every transition is moved up by 0.58 eV, which makes the least direct gap 3.12 eV, as in HSE06. The band gap in HSE06 is 2.96 eV, and without phonons nothing is absorbed between the two.", "The transition across r²SCAN+rVV10's least direct gap, at the zone-boundary point k = (0.5, 0.5, −0.5), is allowed: its Kane energy 2|p|²/m is 1.07 eV, as a mean over polarisations. Another strong transition lies only 0.04 eV higher, and isn't counted.", "The polarisations' onsets lie close together: their spread, from where one reaches 1 per μm to where all do, is 0.03 eV.", "Up to 10 eV, the mean ε₂, smoothed by 0.1 eV, has a peak of 7.4 at 7.7 eV.", "Sunlight (AM1.5G) offers 2.1 mA/cm² above the band gap of 2.96 eV, of which a film 500 nm thick on a mirror, with no reflection at its front, absorbs 1.2 by direct transitions. With only the radiative loss of a perfect absorber with that gap, a film's efficiency would be 3.0%.", "Spin–orbit coupling, which is left out, narrows the band gap by 0.08 eV, and may move the onsets by as much."]}, "run_times": {"this_property": ["HSE06 single point with band energies (12 atoms, 3×3×3 k-mesh, bands at 6 k-points): 27 s on 16 vCPUs (AMD EPYC).", "r²SCAN+rVV10 single point with independent-particle optics (12 atoms, 36 k-points, 158 bands, k·p interpolation between the k-points): 1.8 min on 4 vCPUs (AMD EPYC).", "r²SCAN+rVV10 single point with independent-particle optics (12 atoms, 36 k-points, 1 k-point for the optics, 59 empty bands): 39 s on 4 vCPUs (AMD EPYC).", "Together these used 17 vCPU-minutes."]}}